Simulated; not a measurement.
{"formula": "BiFeVO5", "space_group": "P-1", "property": "electronic permittivity and Born charges", "method": {"name": "HSE06 perturbation theory, with the ions held, on the structure from r²SCAN+U (U = 2.5 eV on Fe and 1 eV on V), in its magnetic order", "program": "dft", "known_error": "In our tests of HSE06 on 15 magnetic insulators, beside four in which it gave no value or didn't finish, the electronic permittivity was typically 6% from the measured one, and no crystal's mean error was much over 10%, except in two compounds of Eu, whose values were 20 and 51% too high."}, "notes": ["The indices and the reflectance, at normal incidence, hold well below the gap and above the vibrations, and the polarisability is by Clausius and Mossotti's relation. A single permittivity is a mean over directions, and the single index and the reflectance follow from the mean electronic permittivity. The principal indices are listed lowest first, and the birefringence is their spread.", "Tensors have x along a and y in the plane of a and b, and a Born tensor is that of the atom at its site's listed position, with a row for each direction of the field. An element's sites are numbered in the structure's order.", "The structure's stability wasn't tested in HSE06.", "The values leave out spin–orbit coupling.", "The remaining notes are on the crystal's structure and ground state.", "In our tests on oxides, the gap in r²SCAN with a U missed measured ones by 0.5 eV on average, and was about as often too wide as too narrow.", "r²SCAN+U can choose the wrong magnetic order, or give one to a crystal that really has none."], "values": {"electronic_permittivity": 4.68, "refractive_index": 2.16, "principal_refractive_indices": [2.079, 2.168, 2.237], "birefringence": 0.158, "reflectance_below_the_gap": 0.135, "electronic_polarisability_Å3_per_formula_unit": 14.5, "electronic_permittivity_tensor": [[4.54, 0.31, -0.08], [0.31, 4.79, -0.01], [-0.08, -0.01, 4.7]], "born_charges_e": [{"site": "Bi", "mean": 4.42, "tensor": [[4.11, 0.91, -0.3], [1.58, 4.26, -0.33], [-0.46, 0.21, 4.91]]}, {"site": "Fe", "mean": 2.52, "tensor": [[3.03, 0.12, 0.08], [-0.31, 2.24, 0.25], [0.47, 0.34, 2.29]]}, {"site": "V", "mean": 4.15, "tensor": [[3.58, 0.77, 0.46], [0.2, 4.46, 0.18], [0.11, -0.65, 4.42]]}, {"site": "O1", "mean": -2.43, "tensor": [[-2.08, -0.2, -0.97], [-0.13, -1.09, 0.53], [-0.91, 0.92, -4.11]]}, {"site": "O2", "mean": -2.41, "tensor": [[-1.82, -1.05, 1.19], [-1.04, -2.96, 1.3], [1.49, 1.31, -2.45]]}, {"site": "O3", "mean": -2.46, "tensor": [[-2.44, -0.45, -0.24], [-0.24, -3.06, -0.21], [-0.5, -0.72, -1.88]]}, {"site": "O4", "mean": -1.59, "tensor": [[-2.85, 0.41, 0.37], [0.36, -0.82, -0.04], [0.39, 0, -1.09]]}, {"site": "O5", "mean": -2.21, "tensor": [[-1.54, -0.52, -0.6], [-0.43, -3.01, -1.68], [-0.59, -1.4, -2.08]]}]}, "structure": {"cell": {"a": 5.26, "b": 6.953, "c": 6.965, "alpha": 109.37, "beta": 108.09, "gamma": 96.9}, "sites": [["Bi", "2i", 0.0951, 0.2581, 0.0282], ["Fe", "2i", 0.3283, 0.8682, 0.733], ["V", "2i", 0.3423, 0.3152, 0.612], ["O", "2i", 0.0812, 0.2775, 0.3674], ["O", "2i", 0.2296, 0.1567, 0.7318], ["O", "2i", 0.2705, 0.0067, 0.0584], ["O", "2i", 0.3765, 0.7442, 0.4307], ["O", "2i", 0.4333, 0.578, 0.787]], "relaxed_in": "r²SCAN+U (U = 2.5 eV on Fe and 1 eV on V)", "starting_structure": "a calculated one from the Open Quantum Materials Database"}, "ground_state": {"method": "r²SCAN+U", "program": "dft", "energy_above_hull_meV_per_atom": 0, "magnetic_order": "antiferromagnetic"}, "run_times": {"this_property": ["HSE06 single point (32 atoms, 18 k-points, spin-polarised): 43 min on 16 vCPUs (Intel Xeon).", "HSE06 DFPT permittivity and Born charges with their ground state (32 atoms, 18 k-points, further k-points of its own for the field's response, spin-polarised): 33 min on 32 vCPUs (Intel Xeon).", "Together these used 29 vCPU-hours."]}}